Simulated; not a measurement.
{"property": "capture of carriers at a defect's level", "host": "α-Al₂O₃", "formula": "Al2O3", "space_group": "R-3c", "defect": "Y on a site of Al next to a vacancy of Al", "symbol": "Y_Al–v_Al", "level": "(+2/+1)", "series": ["Capture at the levels of Y_Al–v_Al in α-Al₂O₃", "Capture at the (+2/+1) level of Y_Al in α-Al₂O₃, alone and with a neighbouring defect", "Capture at the (+2/+1) level of v_Al in α-Al₂O₃, alone and with a neighbouring defect"], "method": "Every value is calculated by DFT, and not measured, in our plane-wave PAW DFT code. Each is under its method's name: the screened hybrid HSE06; DD-r²SCAN, which is r²SCAN with a share of 1/ε∞ = 0.322 of unscreened exact exchange; the middle-range hybrid HISS; or plain r²SCAN, whose gap is too narrow. The cell has 190 sites, on r²SCAN's lattice, with one mean-value k-point and smooth cutoffs centred on 510 eV (HSE06 and HISS) and 540 eV (DD-r²SCAN and r²SCAN). Each charge's start came from a search of many sites, shapes and spins in r²SCAN and HSE06, on an earlier build. HSE06 relaxed those starts. To find two states that a downhill path joins, one charge's structure is then given the other charge and relaxed. Each method relaxed both states at those spins, and followed each along the line through the minima, with closed shells kept unpolarised. Lower electronic states were searched for at both minima's structures, and not at the other points. The points take a looser SCF tolerance than the default, which moved a test's energy by under 0.2 meV. Where the carrier leaves its orbital on the defect, the difference of the two curves is extended as a straight line. Levels have Kumagai and Oba's correction (Phys. Rev. B 89, 195205), and count from that method's own band edges. The ions beyond the cell are added, as a second vibration that a point charge displaces, to the relaxation energies, Huang–Rhys factors, light, barriers and cross-sections. Cross-sections follow Alkauskas, Yan and Van de Walle (Phys. Rev. B 90, 075202), on each method's anharmonic curves. All take HSE06's electron–phonon coupling with the bands within 26 meV of the edge, uncorrected for the cell's charge, and a point charge's Sommerfeld factor at HSE06's harmonic mean mass. That analysis is by our own code. There is no spin–orbit coupling, dispersion term, vibrational entropy or narrowing of the gap by vibrations.", "lab_check": {"result": "This kind missed most of the marks that were set before it was compared with measurements. Only its levels passed. The figures are HSE06's, mostly for Si, Ge and GaN, and no gate oxide or silicon nitride was checked.", "levels": "Passed in HSE06 and DD-r²SCAN, and missed in the other two. 55 of 57 were found, and missed by 0.13 eV on average (10% of the gap), and by up to 0.67. DD-r²SCAN's missed by 0.13, HISS's by 0.18 and r²SCAN's by 0.28. Differences within a host missed by 0.14 eV, which is 90% of their mean size, though those over 0.2 eV had the right sign in 93% of pairs. The only three in oxides (Ga₂O₃ and ZnO) were all about 0.4 eV too shallow (34 to 71% of their depth). HSE06's gaps of GaN and AlN are 8% too narrow, and the other hybrids' 5 to 16% too wide. Oxides' gaps may be further off.", "relaxation_energies": "Missed. 20 were too large by 0.17 eV on average (53% of the measured mean), as an offset and not a factor, and the other hybrids' were larger still. In GaN about 0.07 eV of that comes from how the measured ones are defined. Changes within a host were good to 28%, and those over 0.1 eV had the right sign in 96% of pairs. Ten phonon energies were 37% too low, largely as they leave out the ions beyond the cell.", "light": "Missed. All 16 energies were too low, by 0.45 eV on average (17%; DD-r²SCAN's missed by 12% and HISS's by 11%) and by up to 1.3 in ZnO, though changes over 0.2 eV within a host all had the right sign. Ten widths in GaN were within 11% on average, but their order was unreliable.", "cross_sections": "Missed badly. 30 of 44 got a value. The 16 that release under three times their relaxation energy were off by a median factor of 10, and by up to 10⁵. The other 14 were off by a median factor of about 6,000, and by up to 10¹⁰ or more, nearly all too low, as were all 7 at attractive centres.", "barriers": "Missed. The cross-sections' own had a value for only 11, which missed by 0.02 eV on average, or as much as their size. Of the 16 classical barriers on the curves, 8 were under 0.1 eV, and the rest were 0.12 to 2.3 eV. So a high barrier or a small cross-section here doesn't show that the real capture is slow."}, "known_error": "A random sample, of 69 levels of 25 defects, was repeated in HSE06 in a cell about twice as large, at one k-point. In gaps over 2 eV the levels moved by 0.3% of the gap on average, the relaxation energies by 1.5% of their mean and the barriers by 5% of theirs. In narrower gaps those were 1.3%, 7% and 27%, the last mostly in a few cases. Cross-sections typically moved under twofold, but at worst by over 10⁵ (in Ge). By the later, fuller set of those repeats, about one in nine distances between the minima, and one in seven Huang–Rhys factors, moved by 10% or more. Searching 26 crossings in all coordinates changed their barriers by about 20% of their mean, and lowered 5 by over 0.1 eV. In a small cell, VASP's HSE06 repeated 172 sums of the two relaxation energies to 0.3% of their mean in the wider gaps, and to 0.5% in the narrower. In one more it ended in another electronic state, and was 55% higher. A barrier that rests on an extended curve is rough. Searching 61 defects again, with three times the random moves, found a lower state at 7 of their 183 stable charges (4%).", "definitions": "Q is the mass-weighted distance along the straight line from the higher charge's minimum (x = 0) to the lower's (x = 1). A charge's relaxation energy is its energy at the other's structure above its own minimum. Its phonon energy is from the cell's curvature along Q about that minimum, and its Huang–Rhys factor counts the phonons in its relaxation. A barrier on the curves is the least classical energy at which the two states meet, with the carrier at its band's edge. Tunnelling or a crossing off the line can make a real activation energy far lower, and a repulsive centre's field adds to it. Marcus's is (released − λ)²/4λ, for the mean relaxation energy λ, where the two are within twofold. A capture is inverted if it releases more than the final charge's relaxation energy. Light's energies are vertical ones, between the level and that band's edge. They're given where they lie in the gap and both charges keep the carrier on the defect, and don't show that it glows. A width is at half height, for a Gaussian. It takes one vibration along the line for all those in the cell, and so is narrower than they would give wherever soft and stiff ones both take part. A cross-section is for direct capture by many phonons alone, into one final structure, and is the coefficient over √(3kT/m), with the density-of-states mass. It leaves out capture through excited or hydrogen-like states, other vibrations, Auger capture and light, so a real one can be far larger. The carrier is taken to be in its band, though many oxides trap holes by themselves. A host's atom between the sites, with an empty site beside it, has sometimes just swung aside by about 1 Å, with its bonds whole. A small v is a vacancy.", "notes_with_values_in_HSE06_unless_they_name_another_method": ["Some of these results are doubtful; see the notes after them."], "band_gap_eV": {"HSE06": 8.11, "DD-r²SCAN": 10.15, "HISS": 9.45, "r²SCAN": 7.15}, "level_above_valence_band_eV": {"HSE06": 0.76, "DD-r²SCAN": 1.83, "HISS": 1.29, "r²SCAN": 0.01}, "distance_between_the_minima_u½Å": {"HSE06": 2.24, "DD-r²SCAN": 2.38, "HISS": 2.36, "r²SCAN": 1.32}, "longest_move_of_an_atom_Å": {"HSE06": 0.19, "DD-r²SCAN": 0.21, "HISS": 0.21, "r²SCAN": 0.1}, "part_of_each_relaxation_energy_from_ions_beyond_the_cell_eV": 0.39, "states": [{"charge": 2, "net_spin_μB": 1, "structure_in_HSE06": "One Y lies 0.45 Å from a 6-fold site of Al, with 10 O at 2.09 to 3.05 Å. A 6-fold site of Al is empty, 2.56 Å from the Y. Of the host's other atoms, these have drawn together: O–O from 2.53 to 1.44 Å. Of the host's other atoms, these have drawn apart: Al–O from 1.86 to 2.46 Å."}, {"charge": 1, "net_spin_μB": 2, "structure_in_HSE06": "One Y lies 0.45 Å from a 6-fold site of Al, with 7 O at 2.07 to 2.82 Å. A 6-fold site of Al is empty, 2.41 Å from the Y. Of the host's other atoms, these have drawn together: O–O from 2.53 to 1.44 Å. Of the host's other atoms, these have drawn apart: Al–O from 1.86 to 2.44 Å."}], "electron_capture": {"reaction": "Y_Al–v_Al(+2) + e⁻ → Y_Al–v_Al(+1)", "centre": "attractive", "energy_released_eV": {"HSE06": 7.35, "DD-r²SCAN": 8.32, "HISS": 8.15, "r²SCAN": 7.14}}, "hole_capture": {"reaction": "Y_Al–v_Al(+1) + h⁺ → Y_Al–v_Al(+2)", "centre": "repulsive", "energy_released_eV": {"HSE06": 0.76, "DD-r²SCAN": 1.83, "HISS": 1.29, "r²SCAN": 0.01}}, "agreement_between_methods": {"the_level_lies": {"in the gap's lower half": "HSE06, DD-r²SCAN, HISS and r²SCAN"}}, "atoms_in_HSE06": {"bonds_and_near_distances_that_change_most_Å_from_+2_to_+1": ["O10–Y1 2.996 → 3.205", "O8–O4 3.279 → 3.128", "O4–Y1 2.205 → 2.070", "O3–O4 3.126 → 2.997", "O12–Y1 3.047 → 3.173", "O7–Y1 2.129 → 2.233", "O11–Y1 3.013 → 3.117", "O6–Y1 2.912 → 2.823", "O2–O4 3.839 → 3.775"], "shortest_distances_between_a_vacancy's_neighbours_Å": ["O–O 1.44 → 1.44 (2.53 in the perfect crystal)", "O–O 2.52 → 2.52 (2.53 in the perfect crystal)", "O–O 2.54 → 2.56 (2.73 in the perfect crystal)", "O–O 2.57 → 2.58 (2.62 in the perfect crystal)", "O–O 2.61 → 2.63 (2.53 in the perfect crystal)", "O–O 2.87 → 2.88 (2.62 in the perfect crystal)"], "columns": "atom | place at x = 0, in Å from the defect's middle | move to x = 1, in Å | moments at x = 0 and 1, in μB | Bader charges likewise", "nearest_atoms": ["Y1 | 0.04 1.21 -0.40 | -0.07 -0.10 0.14 | 0.01 0.00 | 2.26 2.24", "O1 | 0.95 -0.67 -0.94 | 0.00 -0.01 -0.04 | 0.00 0.00 | -0.91 -0.91", "O2 | 0.90 -2.11 -0.91 | 0.01 -0.01 -0.02 | 0.00 0.01 | -0.83 -0.84", "O3 | -1.06 -2.75 1.25 | 0.01 0.02 0.01 | 0.73 0.73 | -1.05 -1.05", "O4 | -0.89 0.37 1.41 | 0.08 -0.12 0.05 | 0.71 0.05 | -1.01 -1.56", "O5 | -1.92 1.66 -0.97 | 0.00 0.01 -0.02 | 0.00 0.00 | -1.64 -1.65", "O6 | -1.53 -1.14 -1.08 | 0.00 0.01 -0.01 | 0.01 0.00 | -1.69 -1.69", "O7 | 0.97 3.05 -0.95 | -0.01 -0.06 0.00 | 0.00 0.00 | -1.65 -1.67", "O8 | 1.92 -1.33 1.31 | -0.02 0.01 0.00 | -0.72 0.73 | -1.05 -1.04", "O9 | 1.48 1.53 1.31 | 0.02 0.01 0.01 | 0.00 0.00 | -1.66 -1.67", "O10 | 1.56 1.37 -2.98 | 0.02 -0.01 -0.04 | 0.00 0.00 | -1.71 -1.72", "O11 | -0.93 0.22 -3.07 | -0.01 0.00 -0.03 | 0.00 0.00 | -1.72 -1.72", "O12 | 3.02 1.57 -0.91 | 0.01 0.00 -0.01 | 0.00 0.00 | -1.71 -1.72", "Al1 | -2.54 0.17 2.16 | 0.10 -0.01 -0.05 | 0.01 0.00 | 2.59 2.59", "O13 | 3.83 -2.56 1.25 | 0.00 0.00 0.00 | -0.14 0.12 | -1.62 -1.64"]}, "host_crystal": {"primitive_cell_Å": ["-4.7596 0.0000 0.0000", "2.3798 -4.1219 0.0000", "-2.3798 1.3740 4.3321"], "supercell_matrix": [[-2, -3, -1], [0, 2, -1], [3, 0, -1]], "nearest_image_Å": 12.7, "means_over_directions_in_r²SCAN": {"optical_permittivity": 3.1, "static_permittivity": 10.1, "mean_longitudinal_optical_phonon_meV": 108}, "masses_of_one_band_and_valley_in_HSE06": {"electron": {"density_of_states": 0.38, "harmonic_mean": 0.38}, "hole": {"density_of_states": 2.1, "harmonic_mean": 0.9}}}, "notes_on_the_results": {"notes_with_values_in_HSE06_unless_they_name_another_method": ["The search for starts, in HSE06 or r²SCAN, met a state well under its own lowest Y_Al–v_Al(+2), at this charge or another, in which the host had rearranged further or another defect had formed. That state wasn't taken as a start.", "In the search for starts Y_Al–v_Al(+2) had another spin within 0.1 eV, so its spin is undecided.", "In r²SCAN the search's lowest Y_Al–v_Al(+2) had a net spin of 3 μB, but that method's values here are at HSE06's spin.", "Y_Al–v_Al(+2) has opposed moments, and may be a broken-symmetry stand-in for its true spin state.", "The search for starts, in HSE06 or r²SCAN, met a state well under its own lowest Y_Al–v_Al(+1), at this charge or another, in which the host had rearranged further or another defect had formed. That state wasn't taken as a start.", "In the search for starts Y_Al–v_Al(+1) had another spin within 0.1 eV, so its spin is undecided.", "When the lowest Y_Al–v_Al(+1) was given a hole, it relaxed to a state 0.31 eV above the lowest Y_Al–v_Al(+2).", "In HSE06, DD-r²SCAN, HISS and r²SCAN the carrier couldn't be followed, since in HSE06 another atom's moment also reverses between the two states, so there are no curves."]}, "run_times": ["HSE06 relaxation and search for lower electronic states in our DFT code, 4 runs (189 atoms): 28 to 41 s each on one H100.", "HSE06 in our DFT code: both charges' relaxations, the points of both curves, and the searches for lower electronic states (189 atoms): 212 s on one H100.", "HSE06 relaxation of the perfect supercell, and band edges in the primitive cell, in our DFT code (190 atoms): 22 s on one H200.", "HSE06 electron–phonon couplings with the band edges in our DFT code (189 atoms): 82 s on one H100.", "DD-r²SCAN in our DFT code: both charges' relaxations, the points of both curves, and the searches for lower electronic states (189 atoms): 321 s on one H100.", "DD-r²SCAN relaxation of the perfect supercell, and band edges in the primitive cell, in our DFT code (190 atoms): 14 s on one H200.", "HISS in our DFT code: both charges' relaxations, the points of both curves, and the searches for lower electronic states (189 atoms): 285 s on one H100.", "HISS relaxation of the perfect supercell, and band edges in the primitive cell, in our DFT code (190 atoms): 28 s on one H200.", "r²SCAN in our DFT code: both charges' relaxations, the points of both curves, and the searches for lower electronic states (189 atoms): 1,096 s on 32 vCPUs (AMD EPYC 9755).", "r²SCAN relaxation of the perfect supercell, and band edges in the primitive cell, in our DFT code (190 atoms): 12 s on 32 vCPUs (AMD EPYC)."]}